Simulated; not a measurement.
{"property": "binding energies and charge levels of a defect pair", "host": "monoclinic HfO₂", "formula": "HfO2", "space_group": "P2_1/c", "defect": "C on a site of O next to La on a site of Hf", "symbol": "C_O–La_Hf", "method": "The defects' values and the gaps are calculated by DFT, and not measured. The main ones are the hybrid HSE06's, with PBE0's and r²SCAN's beside them where those were obtained. The program is the DFT code, a plane-wave PAW code, at 420 eV, with one mean-value k-point in each supercell. In every functional the cell is held at r²SCAN's lattice, and the host's sites and the distances between them are r²SCAN's. At each charge r²SCAN relaxed many starts in the small cell (sites, bonds made or broken, spins and random moves), and the best of those in the main cell. HSE06 then relaxed the best few at the charges that might be stable, with further starts where a carrier might settle on one atom. PBE0, whose gap is wider, relaxed HSE06's lowest states again. Charged cells have Kumagai and Oba's correction (Phys. Rev. B 89, 195205), by our own code, with the static permittivity. Band edges are the perfect crystal's in the same functional, a hybrid's from a coarse mesh plus r²SCAN's change to a fine one, and they aren't shifted to the measured gap. As a check of the size, r²SCAN's lowest structures were relaxed again in the large cell. There is no spin–orbit coupling, dispersion term or vibrational energy. Each run's spin is collinear and fixed. Open shells with no net spin were tried only on dangling bonds in a covalent crystal, or where some moments had turned over by themselves. Holes on separate anions were mostly tried only with parallel spins, so their net spin is undecided.", "known_error": "Against 60 measured levels of pairs, most of them in Si and none a deep one in an oxide, this method's HSE06 missed by 0.09 eV on average and by at most 0.42, so close levels or spins may be in the wrong order, and 14 of the 60 came out metastable or at or beyond a band's edge. Against 18 measured binding energies HSE06 missed by 0.21 eV on average and by at most 0.74, nearly always binding too strongly. Other functionals' values weren't checked against measurements. Levels in wide-gap oxides and nitrides are probably less sure, since they move with the share of exact exchange. The large cell moved about 95% of r²SCAN's levels and bindings by 0.09 eV or less, though it tends to move a layered host's further. Searching 61 defects again, with three times the random moves, found a lower state in HSE06 for 5 of them, by 0.2 to 0.5 eV, and at 7 of 183 stable charges.", "definitions": "The two parts are nearest neighbours of their kinds of site, and an interstitial lies beside its partner or on an atom beside it. A binding energy is the separate parts' energy less the pair's, so it's positive where they attract. At a fixed charge the parts share it in the cheapest way that their counted states allow, which may leave a hole (h⁺) or an electron (e⁻) to the crystal. At a given Fermi level each has its own stable charge, and electrons come and go at that level. A neutral defect is the lowest of its neutral state and its charged ones with their carriers given to the crystal, at the band's edge or self-trapped. Each charge has the lowest sites, shape and spin that were found for it, so a level may join states on unlike sites. Levels are thermodynamic. Stable charges, structures and unlabelled values are HSE06's. A level at or just beyond an edge is of a localised state, and may lie inside the real gap, above all where HSE06's is too narrow. Another functional's values are for the same charges, from its own valence band, and may lie outside its own gap. They're left out where no such state was obtained in it, or its lowest isn't counted. A state isn't counted if a carrier has over 30% of its weight spread on the far half of the atoms, so shallow, hydrogen-like levels are missing, and such a donor or acceptor shows as charged across the gap. Nor is one in which the host breaks down at an extreme charge, by joining its anions with more holes than the parts bring or by further atoms leaving their sites, though most that have a milder charge's shape do count, as do most pairs with v_O at +2. Such states weren't searched in full. A state's energy is its cell's less the perfect cell's, with its electrons exchanged at the valence band's top and no reservoir for its atoms. Its nearest atoms are in Å from its middle. An atom's moment is the spin in its share of the cell, which can be a neighbour's dangling bond's. A small v is a vacancy.", "notes_with_values_in_HSE06_unless_they_name_another_method": ["Some of these results are doubtful; see the notes after them."], "band_gap_eV": {"HSE06": 5.69, "PBE0": 6.45, "r2SCAN": 4.59}, "binding_energies": {"at_fixed_charge": [{"reaction": "C_O(+6) + La_Hf(-1) → C_O–La_Hf(+5)", "binding_eV": {"HSE06": 2.05, "PBE0": 2.05, "r2SCAN": 2.04, "r2SCAN_in_the_large_cell": 2.04}}, {"reaction": "C_O(+4) + La_Hf(-1) → C_O–La_Hf(+3)", "binding_eV": {"HSE06": 1.76, "PBE0": 1.77, "r2SCAN": 1.81, "r2SCAN_in_the_large_cell": 1.81}}, {"reaction": "C_O(+3) + La_Hf(-1) → C_O–La_Hf(+2)", "binding_eV": {"HSE06": 1.34, "PBE0": 1.35, "r2SCAN": 1.35, "r2SCAN_in_the_large_cell": 1.37}}, {"reaction": "C_O(+1) + La_Hf(-1) → C_O–La_Hf(0)", "binding_eV": {"HSE06": 0.96, "PBE0": 0.95, "r2SCAN": 0.96, "r2SCAN_in_the_large_cell": 0.96}}, {"reaction": "C_O(0) + La_Hf(-1) → C_O–La_Hf(-1)", "binding_eV": {"HSE06": 0.81, "PBE0": 0.82, "r2SCAN": 0.77, "r2SCAN_in_the_large_cell": 0.79}}, {"reaction": "C_O(-1) + La_Hf(-1) → C_O–La_Hf(-2)", "binding_eV": {"HSE06": -0.01, "PBE0": -0.01, "r2SCAN": -0.01, "r2SCAN_in_the_large_cell": -0.01}}, {"reaction": "C_O(-2) + La_Hf(-1) → C_O–La_Hf(-3)", "binding_eV": {"HSE06": -0.91, "PBE0": -0.92, "r2SCAN": -0.88, "r2SCAN_in_the_large_cell": -0.91}}], "by_fermi_level_in_HSE06": [{"fermi_level": "the host's own trapped hole's", "reaction": "C_O(+6) + La_Hf(+2) + 3 e⁻ → C_O–La_Hf(+5)", "doubt": "Undecided, since in HSE06 it would move by -0.5 eV with the rearranged states that aren't counted.", "binding_eV": {"HSE06": 1.07}}, {"fermi_level": "mid-gap", "reaction": "C_O(+3) + La_Hf(-1) → C_O–La_Hf(+3) + e⁻", "binding_eV": {"HSE06": 1.53}}, {"fermi_level": "the conduction band's bottom", "reaction": "C_O(-2) + La_Hf(-1) → C_O–La_Hf(-3)", "binding_eV": {"HSE06": -0.91}}], "between_neutral_defects_in_HSE06": {"binding_eV": {"HSE06": 3.3}, "with_their_carriers_in_the_crystal": []}, "further_apart_in_r2SCAN": {"charge": -3, "about": "Some pairings beyond nearest neighbours, on the nearest pair's kinds of site, each relaxed once at its spin, with no search. A negative energy means that it's bound more strongly.", "pairings": [{"sites_apart_Å": 3.84, "energy_above_the_nearest_pair_eV": {"r2SCAN": -0.67}}, {"sites_apart_Å": 4.02, "energy_above_the_nearest_pair_eV": {"r2SCAN": -0.48}}, {"sites_apart_Å": 4.24, "energy_above_the_nearest_pair_eV": {"r2SCAN": -0.43}}, {"sites_apart_Å": 4.36, "energy_above_the_nearest_pair_eV": {"r2SCAN": -0.48}}, {"sites_apart_Å": 4.45, "energy_above_the_nearest_pair_eV": {"r2SCAN": -0.4}}, {"sites_apart_Å": 4.49, "energy_above_the_nearest_pair_eV": {"r2SCAN": -0.24}}, {"sites_apart_Å": 4.6, "energy_above_the_nearest_pair_eV": {"r2SCAN": -0.46}}, {"sites_apart_Å": 4.92, "energy_above_the_nearest_pair_eV": {"r2SCAN": -0.64}}]}}, "stable_charges_in_HSE06": [5, 3, 2, 0, -1, -2, -3], "charge_transition_levels": [{"transition": "(+5/+3)", "above_valence_band_eV": {"HSE06": 2.21, "PBE0": 2.58, "r2SCAN": 1.38, "r2SCAN_in_the_large_cell": 1.38}, "below_conduction_band_in_HSE06_eV": 3.48}, {"transition": "(+3/+2)", "above_valence_band_eV": {"HSE06": 3.04, "PBE0": 3.42, "r2SCAN": 2.2, "r2SCAN_in_the_large_cell": 2.2}, "below_conduction_band_in_HSE06_eV": 2.65}, {"transition": "(+2/0)", "above_valence_band_eV": {"HSE06": 3.06, "PBE0": 3.45, "r2SCAN": 2.25, "r2SCAN_in_the_large_cell": 2.26}, "below_conduction_band_in_HSE06_eV": 2.63}, {"transition": "(0/-1)", "above_valence_band_eV": {"HSE06": 3.22, "PBE0": 3.61, "r2SCAN": 2.5, "r2SCAN_in_the_large_cell": 2.49}, "below_conduction_band_in_HSE06_eV": 2.46}, {"transition": "(-1/-2)", "above_valence_band_eV": {"HSE06": 3.68, "PBE0": 4.07, "r2SCAN": 2.77, "r2SCAN_in_the_large_cell": 2.8}, "below_conduction_band_in_HSE06_eV": 2.0}, {"transition": "(-2/-3)", "above_valence_band_eV": {"HSE06": 3.86, "PBE0": 4.26, "r2SCAN": 3.13, "r2SCAN_in_the_large_cell": 3.18}, "below_conduction_band_in_HSE06_eV": 1.82}], "levels_of_metastable_charges_between": [{"transition": "(+5/+4)", "above_valence_band_eV": {"HSE06": 2.89, "r2SCAN": 2.08}, "below_conduction_band_in_HSE06_eV": 2.8}, {"transition": "(+4/+3)", "above_valence_band_eV": {"HSE06": 1.53, "r2SCAN": 0.68}, "below_conduction_band_in_HSE06_eV": 4.16}, {"transition": "(+2/+1)", "above_valence_band_eV": {"HSE06": 3.12, "r2SCAN": 2.21}, "below_conduction_band_in_HSE06_eV": 2.57}, {"transition": "(+1/0)", "above_valence_band_eV": {"HSE06": 3.0, "r2SCAN": 2.29}, "below_conduction_band_in_HSE06_eV": 2.69}], "parts_alone": {"C_O": {"stable_charges_in_HSE06": [6, 4, 3, 1, -2], "charge_transition_levels": [{"transition": "(+6/+4)", "above_valence_band_eV": {"HSE06": 2.06, "PBE0": 2.44, "r2SCAN": 1.26, "r2SCAN_in_the_large_cell": 1.26}, "below_conduction_band_in_HSE06_eV": 3.62}, {"transition": "(+4/+3)", "above_valence_band_eV": {"HSE06": 2.62, "PBE0": 3.0, "r2SCAN": 1.74, "r2SCAN_in_the_large_cell": 1.76}, "below_conduction_band_in_HSE06_eV": 3.07}, {"transition": "(+3/+1)", "above_valence_band_eV": {"HSE06": 2.87, "PBE0": 3.25, "r2SCAN": 2.06, "r2SCAN_in_the_large_cell": 2.05}, "below_conduction_band_in_HSE06_eV": 2.82}, {"transition": "(+1/-2)", "above_valence_band_eV": {"HSE06": 2.97, "PBE0": 3.36, "r2SCAN": 2.19, "r2SCAN_in_the_large_cell": 2.2}, "below_conduction_band_in_HSE06_eV": 2.72}], "levels_of_metastable_charges_between": [{"transition": "(+6/+5)", "above_valence_band_eV": {"HSE06": 2.76, "r2SCAN": 1.94}, "below_conduction_band_in_HSE06_eV": 2.93}, {"transition": "(+5/+4)", "above_valence_band_eV": {"HSE06": 1.36, "r2SCAN": 0.58}, "below_conduction_band_in_HSE06_eV": 4.32}, {"transition": "(+3/+2)", "above_valence_band_eV": {"HSE06": 2.95, "PBE0": 3.33, "r2SCAN": 2.12, "r2SCAN_in_the_large_cell": 2.11}, "below_conduction_band_in_HSE06_eV": 2.74}, {"transition": "(+2/+1)", "above_valence_band_eV": {"HSE06": 2.79, "PBE0": 3.17, "r2SCAN": 1.99, "r2SCAN_in_the_large_cell": 1.99}, "below_conduction_band_in_HSE06_eV": 2.9}, {"transition": "(+1/0)", "above_valence_band_eV": {"HSE06": 3.08, "PBE0": 3.48, "r2SCAN": 2.31, "r2SCAN_in_the_large_cell": 2.32}, "below_conduction_band_in_HSE06_eV": 2.61}, {"transition": "(0/-1)", "above_valence_band_eV": {"HSE06": 2.87, "PBE0": 3.24, "r2SCAN": 1.99, "r2SCAN_in_the_large_cell": 2.0}, "below_conduction_band_in_HSE06_eV": 2.82}, {"transition": "(-1/-2)", "above_valence_band_eV": {"HSE06": 2.96, "PBE0": 3.36, "r2SCAN": 2.26, "r2SCAN_in_the_large_cell": 2.28}, "below_conduction_band_in_HSE06_eV": 2.73}]}, "La_Hf": {"stable_charges_in_HSE06": [2, 1, 0, -1], "charge_transition_levels": [{"transition": "(+2/+1)", "above_valence_band_eV": {"HSE06": 0.21, "PBE0": 0.59}, "below_conduction_band_in_HSE06_eV": 5.48}, {"transition": "(+1/0)", "above_valence_band_eV": {"HSE06": 0.35, "PBE0": 0.73}, "below_conduction_band_in_HSE06_eV": 5.34}, {"transition": "(0/-1)", "above_valence_band_eV": {"HSE06": 0.74, "PBE0": 1.12, "r2SCAN": 0.15, "r2SCAN_in_the_large_cell": 0.17}, "below_conduction_band_in_HSE06_eV": 4.95}]}}, "states": [{"method": "HSE06", "charge": 5, "stable_for_fermi_levels_eV": [0.0, 2.21], "net_spin_μB": 0, "structure": "One C lies between the sites, with 3 O at 1.27 to 1.28 Å and 1 Hf at 2.51 Å. One La lies on a 7-fold site of Hf, with 7 O at 2.21 to 2.98 Å. One O lies between the sites, with 1 C at 1.27 Å, 1 Hf at 2.12 Å, 3 O at 2.21 to 2.60 Å and 1 La at 2.98 Å. A 3-fold site of O is empty, 2.32 Å from the C, 4.57 Å from the La and 1.64 Å from the O. A 3-fold site of O is empty, 2.35 Å from the C, 2.08 Å from the La and 1.44 Å from the O. The two empty sites are 2.83 Å apart.", "energy_eV": {"HSE06": 9777.683}, "of_which_Kumagai_Oba_correction_eV": 2.259, "nearest_atoms": ["C 0.21 -0.16 1.27", "La -1.07 2.18 -0.35", "O 0.23 -0.47 0.05", "O 0.28 -1.04 2.19", "O -0.13 1.02 1.64", "Hf 2.16 -0.50 -0.83", "O 0.94 3.01 0.06", "O -1.92 3.62 -1.82", "Hf -1.33 -3.21 -0.28", "O 2.72 -1.68 0.82", "Hf 1.46 -2.93 1.97", "Hf -0.77 -0.25 -3.01", "O -2.30 3.66 0.95", "O -2.17 0.86 -1.97", "O -0.35 -3.62 1.54", "O 0.99 -1.21 -2.33", "O -2.75 0.88 0.87", "Hf -1.97 -0.15 2.51", "O 2.51 0.91 0.73", "O 0.45 1.32 -3.42", "O 0.10 -4.47 -0.97", "O -2.24 -1.62 0.98", "O -1.75 -1.71 -1.66", "O 2.40 -4.28 0.74", "O 1.99 1.03 3.34"]}, {"method": "HSE06", "charge": 4, "stable_for_fermi_levels_eV": null, "net_spin_μB": 1, "structure": "One O lies between the sites, with 1 C at 1.32 Å, 1 Hf at 2.08 Å, 3 O at 2.30 to 2.61 Å and 1 La at 2.90 Å. One C lies between the sites, with 3 O at 1.32 to 1.34 Å and 1 Hf at 2.23 Å. One La lies on a 7-fold site of Hf, with 7 O at 2.21 to 2.90 Å. A 3-fold site of O is empty, 1.66 Å from the O, 2.39 Å from the C and 4.52 Å from the La. A 3-fold site of O is empty, 1.41 Å from the O, 2.36 Å from the C and 2.05 Å from the La. The two empty sites are 2.83 Å apart. Its largest moments, in μB, are 0.45 on C, 0.14 on Hf, 0.11 on O and 0.10 on O.", "energy_eV": {"HSE06": 9780.57}, "of_which_Kumagai_Oba_correction_eV": 1.439}, {"method": "HSE06", "charge": 3, "stable_for_fermi_levels_eV": [2.21, 3.04], "net_spin_μB": 0, "structure": "One C lies between the sites, with 2 O at 1.29 to 1.31 Å and 2 Hf at 2.39 to 2.64 Å. One La lies on a 7-fold site of Hf, with 7 O at 2.21 to 2.91 Å. A 3-fold site of O is empty, 2.12 Å from the C and 1.85 Å from the La. Those two atoms are 3.39 Å apart.", "energy_eV": {"HSE06": 9782.095}, "of_which_Kumagai_Oba_correction_eV": 0.843, "nearest_atoms": ["C -0.40 -1.49 -0.89", "La 0.98 1.20 0.63", "O -0.22 -0.67 -1.87", "O 0.17 -2.64 -1.14", "O -0.12 3.00 1.29", "Hf -1.82 -1.40 1.02", "O -0.78 -0.26 2.42", "O 1.96 -0.27 2.06", "O -2.69 -0.13 -0.57", "O 0.29 1.92 -1.53", "Hf -1.50 1.17 -1.78", "O 2.29 2.45 2.25", "O 2.71 2.51 -0.51", "O 2.37 -0.31 -0.71", "O -2.50 -2.76 -0.45", "O -0.10 -2.49 1.42", "Hf 1.90 -1.67 -2.18", "O -1.94 -2.76 -3.02", "O -2.37 2.49 -0.45"], "next_state_found": {"method": "HSE06", "higher_by_eV": {"HSE06": 0.35}, "net_spin_μB": 0, "structure": "One C lies between the sites, with 2 O at 1.30 Å and 2 Hf at 2.44 to 2.61 Å. One La lies on a 7-fold site of Hf, with 6 O at 2.21 to 2.46 Å. A 3-fold site of O is empty, 2.24 Å from the C and 2.09 Å from the La. Those two atoms are 3.07 Å apart."}}, {"method": "HSE06", "charge": 2, "stable_for_fermi_levels_eV": [3.04, 3.06], "net_spin_μB": 1, "structure": "One C lies between the sites, with 2 O at 1.39 to 1.41 Å and 2 Hf at 2.37 to 2.46 Å. One La lies on a 7-fold site of Hf, with 7 O at 2.23 to 2.89 Å. A 3-fold site of O is empty, 2.05 Å from the C and 1.82 Å from the La. Those two atoms are 3.21 Å apart. Its largest moments, in μB, are 0.61 on C and 0.11 on O.", "energy_eV": {"HSE06": 9785.134}, "of_which_Kumagai_Oba_correction_eV": 0.384, "nearest_atoms": ["C -0.33 -1.41 -0.87", "La 0.94 1.15 0.61", "O -0.27 -0.71 -2.07", "O 0.10 -2.73 -1.17", "Hf -1.82 -1.42 0.97", "O -0.14 2.98 1.29", "O -0.81 -0.28 2.42", "O 1.93 -0.30 2.05", "O -2.74 -0.15 -0.60", "O 0.26 1.90 -1.54", "Hf -1.52 1.10 -1.80", "O 2.39 -0.29 -0.72", "Hf 1.78 -1.66 -2.12", "O 2.26 2.42 2.24", "O 2.68 2.49 -0.51", "O -0.15 -2.54 1.44", "O -2.55 -2.79 -0.45", "O -2.39 2.46 -0.46"], "next_state_found": {"method": "HSE06", "higher_by_eV": {"HSE06": 0.19}, "net_spin_μB": 1, "structure": "One C lies between the sites, with 2 O at 1.39 to 1.40 Å and 3 Hf at 2.27 to 2.70 Å. One La lies on a 7-fold site of Hf, with 7 O at 2.23 to 3.01 Å. A 3-fold site of O is empty, 2.11 Å from the C and 1.81 Å from the La. Those two atoms are 3.13 Å apart. Its largest moments, in μB, are 0.60 on C."}}, {"method": "HSE06", "charge": 1, "stable_for_fermi_levels_eV": null, "net_spin_μB": 2, "structure": "One La lies on a 7-fold site of Hf, with 7 O at 2.23 to 3.01 Å and 1 C at 2.66 Å. One C lies between the sites, with 1 O at 1.32 Å, 3 Hf at 2.33 to 2.68 Å and 1 La at 2.66 Å. A 3-fold site of O is empty, 1.86 Å from the La and 1.40 Å from the C. Those two atoms are 2.66 Å apart. Its largest moments, in μB, are 1.25 on C and 0.26 on O.", "energy_eV": {"HSE06": 9788.253}, "of_which_Kumagai_Oba_correction_eV": 0.094}, {"method": "HSE06", "charge": 0, "stable_for_fermi_levels_eV": [3.06, 3.22], "net_spin_μB": 1, "structure": "One La lies on a 7-fold site of Hf, with 6 O at 2.24 to 2.45 Å and 1 C at 2.55 Å. One C lies 0.87 Å from a 4-fold site of O, with 1 O at 1.40 Å, 3 Hf at 2.13 to 2.49 Å and 1 La at 2.55 Å. Those two atoms are 2.55 Å apart. Its largest moments, in μB, are 0.59 on C and 0.19 on O.", "energy_eV": {"HSE06": 9791.249}, "of_which_Kumagai_Oba_correction_eV": 0, "nearest_atoms": ["La 0.70 0.73 0.78", "C -0.70 -0.73 -0.78", "O -1.94 -1.02 -1.35", "Hf -1.63 -1.87 0.75", "Hf -1.01 0.71 -2.36", "O 2.65 -0.23 1.30", "O 1.93 2.56 0.16", "O -0.94 2.07 1.96", "O -0.49 -0.80 2.25", "O 1.51 1.56 2.92", "O -0.45 2.11 -0.89", "Hf 1.13 -2.14 -1.71", "O -0.43 -3.31 -0.65", "O 0.55 -0.62 -3.17", "O -2.72 -0.24 1.26"], "next_state_found": {"method": "HSE06", "higher_by_eV": {"HSE06": 0.03}, "net_spin_μB": 1, "structure": "One C lies 0.77 Å from a 3-fold site of O, with 1 O at 1.46 Å, 2 Hf at 2.16 to 2.26 Å and 1 La at 2.78 Å. One La lies on a 7-fold site of Hf, with 6 O at 2.23 to 2.46 Å and 1 C at 2.78 Å. Those two atoms are 2.78 Å apart. Its largest moments, in μB, are 0.71 on C."}}, {"method": "HSE06", "charge": -1, "stable_for_fermi_levels_eV": [3.22, 3.68], "net_spin_μB": 0, "structure": "One La lies on a 7-fold site of Hf, with 6 O at 2.25 to 2.46 Å and 1 C at 2.46 Å. One C lies 0.75 Å from a 4-fold site of O, with 1 O at 1.56 Å, 3 Hf at 2.08 to 2.33 Å and 1 La at 2.46 Å. Those two atoms are 2.46 Å apart.", "energy_eV": {"HSE06": 9794.473}, "of_which_Kumagai_Oba_correction_eV": 0.097, "nearest_atoms": ["La 0.64 0.73 0.76", "C -0.64 -0.73 -0.76", "O -1.98 -1.15 -1.41", "Hf -1.65 -1.81 0.71", "Hf -1.08 0.67 -2.29", "O 2.59 -0.25 1.31", "O 1.89 2.57 0.15", "Hf 1.00 -2.10 -1.69", "O -0.54 -0.78 2.25", "O -1.00 2.07 1.97", "O -0.50 2.15 -0.89", "O 1.46 1.56 2.93", "O -0.48 -3.38 -0.65", "O 0.50 -0.62 -3.20"], "next_state_found": {"method": "HSE06", "higher_by_eV": {"HSE06": 0.21}, "net_spin_μB": 0, "structure": "One La lies 0.43 Å from a 7-fold site of Hf, with 6 O at 2.23 to 2.62 Å and 1 C at 2.53 Å. One C lies between the sites, with 1 O at 1.58 Å, 3 Hf at 2.09 to 2.48 Å and 1 La at 2.53 Å. A 3-fold site of O is empty, 1.65 Å from the La and 1.00 Å from the C. Those two atoms are 2.53 Å apart."}}, {"method": "HSE06", "charge": -2, "stable_for_fermi_levels_eV": [3.68, 3.86], "net_spin_μB": 1, "structure": "One C lies on a 4-fold site of O, with 3 Hf at 2.15 to 2.20 Å, 1 La at 2.37 Å and 2 O at 2.65 to 2.76 Å. One La lies on a 7-fold site of Hf, with 6 O at 2.25 to 2.45 Å and 1 C at 2.37 Å. Those two atoms are 2.37 Å apart. Its largest moments, in μB, are 0.70 on C.", "energy_eV": {"HSE06": 9798.157}, "of_which_Kumagai_Oba_correction_eV": 0.386, "nearest_atoms": ["C 0.63 -0.57 0.83", "La -0.63 0.57 -0.83", "Hf 1.18 1.02 2.15", "Hf -1.07 -1.65 1.71", "Hf 1.58 -2.05 -0.50", "O -1.90 -1.14 -0.13", "O -2.57 1.66 -1.28", "O 0.15 2.22 0.64", "O -1.43 -0.16 -2.98", "O 1.07 -0.68 -2.04", "O 0.61 2.21 -2.17", "O 0.06 -0.60 3.41", "O 0.02 -3.28 0.51", "O 2.93 -0.11 2.43", "O 2.37 -2.76 1.39"], "next_state_found": {"method": "HSE06", "higher_by_eV": {"HSE06": 0.16}, "net_spin_μB": 1, "structure": "One La lies on a 7-fold site of Hf, with 6 O at 2.27 to 2.46 Å and 1 C at 2.32 Å. One C lies on a 4-fold site of O, with 3 Hf at 2.16 to 2.22 Å, 1 La at 2.32 Å and 2 O at 2.63 to 2.64 Å. Those two atoms are 2.32 Å apart. Its largest moments, in μB, are 0.69 on C."}}, {"method": "HSE06", "charge": -3, "stable_for_fermi_levels_eV": [3.86, 5.69], "net_spin_μB": 0, "structure": "One La lies on a 7-fold site of Hf, with 6 O at 2.28 to 2.46 Å and 1 C at 2.36 Å. One C lies on a 4-fold site of O, with 3 Hf at 2.07 to 2.12 Å, 1 La at 2.36 Å and 2 O at 2.68 to 2.69 Å. Those two atoms are 2.36 Å apart.", "energy_eV": {"HSE06": 9802.022}, "of_which_Kumagai_Oba_correction_eV": 0.828, "nearest_atoms": ["La -0.84 -0.63 0.55", "C 0.84 0.63 -0.55", "Hf 1.36 1.98 0.93", "Hf 1.81 -0.90 -1.62", "Hf -0.33 1.56 -2.06", "O -2.05 1.13 1.33", "O -2.83 -1.67 0.18", "O -0.02 -2.20 2.11", "O -1.73 0.15 -1.56", "O 0.42 -2.30 -0.70", "O 0.37 0.55 2.35", "O 0.19 3.22 -0.69", "O 1.23 0.46 -3.21", "O 3.17 0.96 1.27"], "next_state_found": {"method": "HSE06", "higher_by_eV": {"HSE06": 0.03}, "net_spin_μB": 0, "structure": "One C lies on a 4-fold site of O, with 3 Hf at 2.05 to 2.12 Å, 1 La at 2.35 Å and 2 O at 2.58 to 2.63 Å. One La lies on a 7-fold site of Hf, with 6 O at 2.25 to 2.47 Å and 1 C at 2.35 Å. Those two atoms are 2.35 Å apart."}}, {"method": "HSE06", "charge": -4, "stable_for_fermi_levels_eV": null, "net_spin_μB": 1, "structure": "One La lies on a 7-fold site of Hf, with 6 O at 2.27 to 2.48 Å and 1 C at 2.37 Å. One C lies on a 4-fold site of O, with 3 Hf at 2.07 to 2.12 Å, 1 La at 2.37 Å and 2 O at 2.68 to 2.69 Å. Those two atoms are 2.37 Å apart. Its largest moments, in μB, are 0.21 on Hf.", "energy_eV": {"HSE06": 9808.222}, "of_which_Kumagai_Oba_correction_eV": 1.299}], "search": {"charges_tried": [-5, -4, -3, -2, -1, 0, 1, 2, 3, 4, 5, 6, 7], "r2SCAN_relaxations_in_the_small_cell": 861, "r2SCAN_relaxations_in_the_main_cell": 90, "HSE06_relaxations": 35}, "host_crystal": {"lattice": "relaxed in r²SCAN", "primitive_cell_Å": ["5.1140 0.0000 -0.0063", "0.0000 5.1815 0.0000", "-0.8642 0.0000 5.2243"], "atoms_Å": ["Hf 0.8923 0.2168 1.5230", "Hf 3.3574 4.9648 3.6950", "Hf 3.7896 2.8075 1.0828", "Hf 0.4602 2.3740 4.1351", "O -0.1845 3.8465 2.7241", "O 4.4343 1.3350 2.4938", "O 4.0022 1.2557 5.1060", "O 0.2476 3.9258 0.1120", "O 1.6318 0.8613 3.4243", "O 2.6180 4.3202 1.7937", "O 2.1859 3.4521 4.4058", "O 2.0639 1.7294 0.8121"], "static_permittivity_in_r2SCAN_xx_yy_zz": [19.8, 18.3, 15.0], "supercells": {"small": {"atoms": 96, "nearest_image_Å": 10.6}, "main": {"atoms": 144, "nearest_image_Å": 12.4, "matrix": [[-1, 2, -1], [1, 2, 1], [2, -1, -1]], "k_point": [0.23, -0.23, -0.208]}, "large": {"atoms": 288, "nearest_image_Å": 15.9}}}, "notes_on_the_results": {"notes_with_values_in_HSE06_unless_they_name_another_method": ["C_O–La_Hf(+5) has more of the host's atoms off their sites than at -3, so its further carriers may be held by the rearranged host as much as by the defect.", "C_O–La_Hf(+5) fits a point charge poorly, so its correction may be off by 0.2 eV, by a rough estimate.", "C_O(+6) has more of the host's atoms off their sites than at -2, so its further carriers may be held by the rearranged host as much as by the defect.", "C_O(+6) has a charge correction of 3.3 eV, so its energy is less sure.", "C_O(+6) fits a point charge poorly, so its correction may be off by 0.2 eV, by a rough estimate.", "La_Hf(+1) has a state in which atoms of the host have joined or left their sites to take the further holes, which isn't counted. It would lie under the less positive charges for a Fermi level below 0.79 eV. The state that is given lies 0.49 eV above it.", "La_Hf(+2) has a state in which atoms of the host have joined or left their sites to take the further holes, which isn't counted. It would lie under the less positive charges for a Fermi level below 0.55 eV. The state that is given lies 0.54 eV above it.", "In HSE06 the host traps a hole by itself, 0.10 eV from the band's edge, so a further one that a defect holds no more than 0.05 eV deeper isn't counted."]}, "run_times": ["search of many r²SCAN relaxations, four at a time, in the small cell, 16 runs (96 atoms): 2,140 to 4,854 s each on 16 vCPUs (AMD EPYC).", "r²SCAN relaxation, in the main cell, 99 runs: 79 to 845 s each on 8 vCPUs (AMD EPYC, Intel Xeon).", "HSE06 band edges, in the primitive cell (12 atoms): 17 s on 32 vCPUs (AMD EPYC).", "r²SCAN band edges, in the primitive cell, 2 runs (12 atoms): 8 to 42 s each on 32 vCPUs (AMD EPYC).", "HSE06 relaxation, in the main cell, 36 runs: 7 to 27 s each on one H100.", "r²SCAN relaxation, in the large cell: 94 s on 32 vCPUs (AMD EPYC).", "r²SCAN relaxation, in the large cell, 7 runs: 7 to 13 s each on one H100.", "PBE0 relaxation, in the main cell, 8 runs: 7 to 15 s each on one H100.", "PBE0 band edges, in the primitive cell (12 atoms): 15 s on 32 vCPUs (AMD EPYC)."]}